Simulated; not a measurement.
{"formula": "CaWO4", "space_group": "I4_1/a", "property": "point defect", "of": {"defect": "interstitial W"}, "method": {"name": "HSE06 supercell at one k-point, with the atoms held where r²SCAN left them after a search in PBEsol, and corrected for its size", "program": "VASP 6.6.1, with our DFT code for the band gap and the permittivities, and pydefect 0.10.1 for the correction", "known_error": "This sort of defect wasn't checked systematically, but donors' levels deeper than 0.1 eV were 0.3 eV from measured ones on average, and anion vacancies' 0.5 eV."}, "notes": ["Charges from +6 to 0 were calculated, in a supercell of 60 atoms whose images lie 10.0 Å apart. There, at one mean-value k-point, away from Γ, VASP relaxed 15 defect structures with PBEsol, and then, with r²SCAN, the best at each charge that the defect held. A relaxation stops, often at its first step in the second functional, once it is predicted to gain under 4 meV more in the first or 8 meV in the second, and that gain is counted. One that runs out of steps may have up to 50 meV left. The size correction (after Kumagai and Oba) uses a static permittivity of 9.3 to 10.9 by axis.", "Each charge's spin was chosen in PBEsol, at a k-point that splits degenerate levels, so a higher one may be the true one. Only its likeliest places were calculated, so a lower one may have been missed. Only the nearest neighbours are listed, so longer bonds may be left out.", "In such a compound of W, HSE06's gap may be too wide as well as too narrow, and the levels' depths err with it.", "The remaining notes are on the crystal's structure and ground state.", "In a wide-gap oxide of Ti, V, Nb, Ta, Mo or W, the gap in r²SCAN is typically 0 to 15% below the measured edge of absorption, by our tests."], "caution": "Some of these results are doubtful; see the notes after them.", "values": {"host_band_gap_eV": 5.68, "stable_charges": null, "transition_levels": [{"charges": "+6/+4", "above_valence_band_eV": null, "below_conduction_band_eV": null}, {"charges": "+4/+3", "above_valence_band_eV": 2.04, "below_conduction_band_eV": 3.64}, {"charges": "+3/+2", "above_valence_band_eV": 2.34, "below_conduction_band_eV": 3.34}, {"charges": "+2/+1", "above_valence_band_eV": 3.47, "below_conduction_band_eV": 2.21}, {"charges": "+1/0", "above_valence_band_eV": 3.91, "below_conduction_band_eV": 1.77}]}, "structure": {"origin_choice": 2, "cell": {"a": 5.243, "c": 11.341}, "sites": [["Ca", "4a", 0, 0.25, 0.125], ["W", "4b", 0, 0.25, 0.625], ["O", "16f", 0.1535, 0.0087, 0.711]], "relaxed_in": "r²SCAN", "starting_structure": "a calculated one from the Materials Project"}, "ground_state": {"method": "r²SCAN", "program": "our DFT code", "energy_above_hull_meV_per_atom": 0, "magnetic_order": "none"}, "notes_on_the_results": {"notes": ["VASP then ran HSE06 on seven of the defect's structures and on the perfect cell, with the atoms held. Those are the states that were stable in r²SCAN or might become so, and the hybrid hasn't tested any other charge. The valence-band top is the perfect cell's highest level, moved by r²SCAN's step from its k-point to the true top, and the gap of 5.7 eV is HSE06's by our DFT code. These values leave out spin–orbit coupling, which narrows the ground state's gap by 0.04 eV.", "The study in r²SCAN has these doubts. At a charge of +6, but for the move of the valence-band top to HSE06's, holes are bound hardly more deeply than in the perfect crystal, if at all, and may lie on the host. So that charge isn't counted. Whether a charge more positive than +4 is stable isn't known, since that turns on an energy that this method can't give. The hybrid ran only on its structures, so a level beside a charge of +6 isn't settled here either.", "As the Fermi level rises through the gap, the defect's charge seems to go from +6 to +4, then +3, then +2, then +1, then 0. (+6/+4) isn't settled, and came out 0.92 eV above the valence-band top and 4.76 eV below the conduction-band bottom. It takes more than one electron at once (negative U), and there the charge +5 lies 0.34 eV higher. (+4/+3) lies 2.04 eV above the valence-band top and 3.64 eV below the conduction-band bottom. (+3/+2) lies 2.34 eV above the valence-band top and 3.34 eV below the conduction-band bottom. (+2/+1) lies 3.47 eV above the valence-band top and 2.21 eV below the conduction-band bottom. (+1/0) lies 3.91 eV above the valence-band top and 1.77 eV below the conduction-band bottom. No negative state was found to be stable in the gap.", "Counting from the valence-band top, the study from r²SCAN's energies, in the same gap, has (+6/+4) at 0.95 eV; (+4/+3) at 2.09 eV; (+3/+2) at 2.33 eV; (+2/+1) at 3.43 eV; (+1/0) at 3.89 eV. Not all of that study's levels are settled.", "At a charge of +4, it has 6 O at 1.95 to 2.04 Å. At a charge of +3, with one unpaired electron and 66% of the atoms' spin on one W, it has 6 O at 1.95 to 2.11 Å. At a charge of +2, it has 6 O at 1.94 to 2.21 Å. At a charge of +6, it has 6 O at 1.85 to 1.96 Å, and 6 O atoms have moved 0.6 to 0.7 Å off their sites. At a charge of +1, with one unpaired electron and 62% of the atoms' spin on one W, it has 6 O at 2.03 to 2.16 Å.", "Where W has a partly filled d or f shell, its levels are less sure, since its structures and spins are r²SCAN's, and a hybrid too can misplace such a shell. No run was made at a negative charge, since the search stops where PBEsol shows no level of the defect's own for more electrons, so such a state isn't ruled out. At a charge of +6 the correction for the cell's size is 7.9 eV. It takes the charge as a point, and hasn't been tested here at so high a charge, so what rests on that state is less sure than usual.", "The remaining notes are on the crystal's structure and ground state.", "The crystal's relaxation began in space group C2/c with 12 atoms in the primitive cell, and ended within 0.03 Å of the higher symmetry of space group I4_1/a.", "An estimate puts this formula's other structure higher. It rests on a stored DFT result in our DFT code's r²SCAN+rVV10, shifted by a fit to the scale of our DFT code's r²SCAN. Only the shift depends on a structure that a learned potential relaxed."]}, "run_times": {"this_property": ["Our DFT code, r²SCAN single point, 2 runs (12 atoms): 8 s (60 k-points) and 14 s (245 k-points) on 4 vCPUs (AMD EPYC).", "Our DFT code, HSE06 single point with band energies (12 atoms, 32 k-points, bands at 2 k-points): 32 s on 16 vCPUs (AMD EPYC).", "Our DFT code, r²SCAN single point with band energies (12 atoms, 128 k-points, bands at 4 k-points): 10 s on 4 vCPUs (AMD EPYC).", "Our DFT code, r²SCAN DFPT Γ-point phonons, permittivity and Born charges with their ground state (12 atoms, 60 k-points, 60-point k-mesh for the density and further k-points of its own for the field's response): 18 s on 16 vCPUs (AMD EPYC).", "pydefect, finite-size charge corrections, 24 runs: 2 to 3 s each on 4 vCPUs (AMD EPYC), summing to 49 s.", "Its runs, timed or not, include those on the perfect crystal, and the semilocal search for the defect's structures."]}}